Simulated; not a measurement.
{"formula": "Ca2GeBr6", "space_group": "P-31m", "property": "refractive index and optical absorption", "method": {"name": "r²SCAN+rVV10 by independent particles, moved to HSE06's gap, without excitons, local fields, phonons or spin–orbit coupling", "program": "dft", "known_error": "In our tests on 54 crystals with direct gaps over 1.2 eV, it missed the refractive index measured below the gap by 3% on average, while Abbe numbers were about a quarter too high, and absorption near the edge was often only half the measured."}, "notes": ["Local fields would lower the index and the absorption most for light polarised perpendicular to its layers. In our tests on four layered semiconductors, that index less the one within the layers was 0.2 to 0.6 too high, so a large birefringence may be half the real one, and a small one many times too small or of the wrong sign.", "The onsets rest on HSE06's gap, which is too narrow in such halides, and leave out excitons, which lower a real edge and so take back part of that error. In our tests on five, that gap lay from 1.5 eV under the measured edge of absorption to 0.3 above it.", "The remaining notes are on the crystal's structure and ground state.", "The gap of a halide in r²SCAN+rVV10 is typically 25 to 35% too narrow, by our tests."], "structure": {"cell": {"a": 7.189, "c": 6.266}, "sites": [["Ca", "2c", "1/3", "2/3", 0], ["Ge", "1a", 0, 0, 0], ["Br", "6k", 0.3263, 0, 0.2505]], "relaxed_in": "r²SCAN+rVV10", "starting_structure": "a calculated one from the Alexandria database"}, "values": {"refractive_index_at_long_wavelengths": 1.99, "electronic_permittivity": 3.96, "refractive_index_at_589_nm": 2.06, "refractive_index_at_589_nm_by_polarisation": {"across c": 2.09, "along c": 2.02}, "birefringence_at_long_wavelengths": 0.06, "birefringence_at_589_nm": 0.069, "abbe_number": 19, "onset_of_direct_absorption_at_1_per_μm_eV": 4.27, "onset_above_band_gap_eV": 0.03, "onset_of_direct_absorption_at_10_per_μm_eV": 4.54, "direct_absorption_at_589_nm_per_μm": 0, "efficiency_of_an_ideal_solar_cell_0.5_μm_thick_by_direct_absorption_percent": 0.0}, "ground_state": {"method": "r²SCAN+rVV10", "program": "dft", "energy_above_hull_meV_per_atom": 6, "magnetic_order": "none"}, "notes_on_the_results": {"notes": ["Every transition is moved up by 0.55 eV, which makes the least direct gap 4.23 eV, as in HSE06. That is also its band gap.", "The transition across r²SCAN+rVV10's least direct gap, at A, is allowed: its Kane energy 2|p|²/m is 1.51 eV, as a mean over polarisations (0.00 across c and 4.5 along c).", "Some polarisation reaches 1 per μm at 4.23 eV, and at 4.42 eV all of them do, a spread of 0.19 eV. By axis, it is first reached at 4.42 eV across c and 4.23 eV along c.", "Up to 11 eV, the mean ε₂, smoothed by 0.1 eV, has peaks of 6.8 at 4.8 eV, 6.9 at 6.2 eV and 4.1 at 8.7 eV."]}, "run_times": {"this_property": ["HSE06 single point with band energies (9 atoms, 3×3×3 k-mesh, bands at 4 k-points): 20 s on 16 vCPUs (Intel Xeon).", "r²SCAN+rVV10 single point with independent-particle optics (9 atoms, 80 k-points, 98 bands, k·p interpolation between the k-points): 41 s on 4 vCPUs (Intel Xeon).", "r²SCAN+rVV10 single point with independent-particle optics (9 atoms, 80 k-points, 1 k-point for the optics, 34 empty bands): 24 s on 4 vCPUs (Intel Xeon).", "Together these used 9.7 vCPU-minutes."]}}